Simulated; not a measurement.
{"formula": "Ir2Pt", "space_group": "Immm", "property": "orbital make-up of the electronic states", "method": {"name": "r²SCAN, with Löwdin's projections of the states", "program": "our DFT code", "known_error": "In our tests on 61 crystals, our DFT code and VASP agreed within 0.05 eV on a centre and 1 point on a share nine times in ten, but another choice of orbitals often changes a share by 10 to 60% of itself, and typically moves a centre by 0.1 eV, or by 0.3 for an early metal's d and 0.7 for a metal's p."}, "notes": ["Our DFT code projects the states on free atoms' orbitals, made orthogonal by Löwdin's method, and our own script averages over energy, so counts and shares are approximate.", "A shell's centre is the mean energy of the middle 80% of its filled states, over all its element's atoms, and its marks are the means around their 10% and 90% points. Its count includes its share of the bonds, so a formally empty shell has one too.", "Energies are from the Fermi level, and states are counted down to −12 eV. A shell may have gaps between its marks, so its centre is a mean and needn't be a level. Weight in a distant band can pull a mark far out, and the centre too.", "Densities of states are of both spins, and are converged to about 5%, except beside narrow peaks and in dips. Those at the Fermi level are averaged over about 0.1 eV, so beside a steep edge they take in its tail.", "The rest of the states lies in shells that aren't named, such as most elements' outer s, or in no orbital, as between the atoms. Most metals' empty p shells aren't projected on, so their neighbours' counts and shares take in part of that weight.", "These states are calculated without spin–orbit coupling, which would split Ir 5d and Pt 5d."], "structure": {"cell": {"a": 2.753, "b": 3.861, "c": 8.214}, "sites": [["Ir", "4i", 0, 0, 0.3303], ["Pt", "2a", 0, 0, 0]], "relaxed_in": "r²SCAN", "starting_structure": "a calculated one from the Alexandria database"}, "values": {"filled_shells": {"Ir 5d": {"electrons_per_atom": 7.8, "centre_eV": -3.78, "lower_mark_eV": -6.9, "upper_mark_eV": -0.8}, "Pt 5d": {"electrons_per_atom": 8.8, "centre_eV": -4.3, "lower_mark_eV": -7.0, "upper_mark_eV": -1.2}}, "states_at_the_fermi_level_per_eV_per_atom": 1.19, "mean_states_per_eV_per_atom_in_ranges_from_the_fermi_level": {"−1.5 to 0 eV": 0.91, "−0.3 to 0 eV": 1.06, "0 to 0.3 eV": 1.29, "0 to 1.5 eV": 0.94}, "shares_at_the_fermi_level_percent": {"Ir 5d": 73, "Pt 5d": 23, "the rest": 4}, "states_at_the_fermi_level_per_eV_per_atom_of_its_element": {"Ir 5d": 1.3, "Pt 5d": 0.82}}, "ground_state": {"method": "r²SCAN", "program": "our DFT code", "energy_above_hull_meV_per_atom": 74, "magnetic_order": "none"}, "notes_on_the_results": {"notes": ["Within 1.5 eV of the Fermi level the density of states, per eV and atom and averaged over about 0.1 eV, is highest (1.46) at +0.40 eV. It stays above half of that from −0.58 to +0.97 eV. Within 1.5 eV of the Fermi level it is lowest (0.27) at the upper end of that range."]}, "run_times": {"this_property": ["Our DFT code, r²SCAN single point with density of states (3 atoms, 14×14×14 k-mesh, 25×25×25 k-mesh for the density of states): 18 s on 16 vCPUs (Intel Xeon)."]}}